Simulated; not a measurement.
{"formula": "BaAgTaSe4", "space_group": "P2_1/m", "property": "band gap", "method": {"name": "HSE06, without phonons or spin–orbit coupling, but for the values that name the coupling", "program": "dft", "known_error": "In our tests on nine compounds of Cu with an early transition metal, HSE06 was usually too wide, by 0.3 eV on average, and in two such oxides of Ag it was within 0.25."}, "notes": ["HSE06's band edges were sought on its k-mesh, at points where the ground state's bands lie at or near their edges, and where its own levels pointed to a narrower gap. So a place that symmetry doesn't fix is usually taken from those bands, and is only rough.", "The change that spin–orbit coupling makes to the gap is from HSE06 made self-consistent with it.", "Coordinates of k are in the reciprocal axes of the conventional cell."], "structure": {"cell": {"a": 6.285, "b": 7.486, "c": 8.833, "beta": 104.79}, "sites": [["Ag", "2e", 0.2003, 0.25, 0.3588], ["Ba", "2e", 0.2637, 0.25, 0.921], ["Ta", "2e", 0.6982, 0.25, 0.3106], ["Se", "2e", 0.8561, 0.25, 0.087], ["Se", "2e", 0.9583, 0.25, 0.5595], ["Se", "4f", 0.4589, -0.0043, 0.2731]], "relaxed_in": "r²SCAN+rVV10", "starting_structure": "a calculated one from the Alexandria database"}, "values": {"band_gap_eV": 2.39, "gap_type": "indirect", "valence_top_at": "zone-boundary point k = (0.5, 0, 0)", "conduction_bottom_at": "near k = (0.29, 0, −0.32)", "least_direct_gap_eV": 2.46, "least_direct_gap_at": "zone-boundary point k = (0.5, 0, −0.5)", "band_gap_with_spin_orbit_eV": 2.35, "least_direct_gap_with_spin_orbit_eV": 2.41}, "ground_state": {"method": "r²SCAN+rVV10", "program": "dft", "energy_above_hull_meV_per_atom": 59, "band_gap_eV": 1.91, "band_gap_with_spin_orbit_eV": 1.86, "magnetic_order": "none"}, "run_times": {"this_property": ["HSE06 single point with band energies, 2 runs (14 atoms): 22 s (12 k-points, bands at 3 k-points) and 35 s (24 k-points, bands at 7 k-points) on 16 vCPUs (AMD EPYC).", "HSE06+SOC single point with band energies (14 atoms, 12 k-points, bands at 3 k-points): 70 s on 32 vCPUs (AMD EPYC).", "Together these used 53 vCPU-minutes."]}}